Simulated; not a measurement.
{"formula": "TaS2", "space_group": "P6_3/mmc", "property": "relaxed structure and formation energy", "method": {"name": "r²SCAN+rVV10", "program": "dft", "known_error": "On layered crystals in our tests, it missed measured formation enthalpies by 0.08 eV per atom and volumes by 1.9% on average. Its competing phases and elements may have used any of our builds. Put on one zero, their energies agreed within 0.13 meV per atom in nine of ten, but about one magnetic run in fifty ended in another state."}, "notes": ["The values with spin–orbit coupling rest on a further run, with no atom moved and the spins started along c. All the others leave it out.", "The hull is built from a list of measured and predicted phases of these elements, in the same method. Most of those were relaxed by a learned potential and then loosely by DFT, which in a few left the potential's cell as it was.", "In our tests the cohesive energies of 22 transition metals missed by 0.4 eV per atom on average, and a compound carries its elements' errors in proportion.", "The states at the Fermi level are averaged over about 0.1 eV.", "A label such as Ta1 counts that element's sites, in the structure's order.", "The formation energy is relative to bcc Ta and orthorhombic S₈.", "r²SCAN+rVV10 can give a metal moments that are too large, or that the real one lacks, and can choose the wrong order."], "caution": "Some of these results are doubtful; see the notes after them.", "structure": {"cell": {"a": 3.344, "c": 23.96}, "sites": [["Ta", "2a", 0, 0, 0], ["Ta", "2b", 0, 0, 0.25], ["S", "4f", "1/3", "2/3", 0.0637], ["S", "4f", "1/3", "2/3", 0.6854]], "relaxed_in": "r²SCAN+rVV10", "before_relaxation": {"source": "a calculated one from the Materials Cloud three-dimensional crystals database, as copied in the data set Massive Atomic Diversity", "space_group": "P6_3/mmc", "cell": {"a": 3.303, "c": 23.41}, "sites": [["Ta", "2a", 0, 0, 0], ["Ta", "2b", 0, 0, 0.25], ["S", "4f", "1/3", "2/3", 0.066], ["S", "4f", "1/3", "2/3", 0.6837]]}}, "values": {"formation_energy_eV_per_atom": -1.205, "energy_above_hull_meV_per_atom": 0, "cohesive_energy_eV_per_atom": 6.04, "band_gap_eV": 0.0, "states_at_fermi_level_per_eV_per_atom": 0.41, "unenhanced_sommerfeld_coefficient_mJ_per_K2_per_mol_of_atoms": 0.96, "density_g_per_cm3": 7.01, "volume_Å3_per_atom": 19.34, "magnetic_order": "antiferromagnetic", "kind_of_order_is_decided_in_this_method": false, "net_moment_μB_per_formula_unit": 0.0, "formation_energy_with_spin_orbit_eV_per_atom": -1.2, "band_gap_with_spin_orbit_eV": 0.0, "states_at_fermi_level_with_spin_orbit_per_eV_per_atom": 0.43, "dimensions_of_bonding": 2, "is_polar": false, "nearest_neighbours_Å": {"Ta–S": 2.46}, "neighbours": {"Ta1": "6 S at 2.46 Å [TaS₆ octahedron, angles 86 to 94°]", "Ta2": "6 S at 2.47 Å and 6 Ta at 3.34 Å [TaS₆ trigonal prism]", "S1": "3 Ta at 2.46 Å", "S2": "3 Ta at 2.47 Å"}, "lowest_mixture_of_other_formulas": [{"formula": "Ta27S50", "space_group": "P1", "share_of_atoms": 0.828, "formation_energy_eV_per_atom": -1.245, "structure_is_from": "the Materials Project"}, {"formula": "TaS3", "space_group": "P2_1/m", "share_of_atoms": 0.172, "formation_energy_eV_per_atom": -0.964, "structure_is_from": "the Materials Project"}], "energy_above_that_mixture_meV_per_atom": -8}, "measured": ["Measured on TaS2 (1T, P-3m1): Sommerfeld coefficient 0.9 mJ/(K²·mol of atoms) (quenched with excess S; low-temperature points deviate upward, low-temperature heat capacity).", "Measured on TaS2 (1T, P-3m1): Sommerfeld coefficient 0.467 mJ/(K²·mol of atoms) (powder, quenched; linear fit, large low-T deviation, may include impurity contribution, low-temperature heat capacity).", "Measured on TaS2 (phase not stated): cohesive energy 5.87 eV per atom.", "Measured on TaS2 (phase not stated): density 6.86 g/cm³.", "Measured on TaS2 (trigonal): density 7.1 g/cm³ (powder, pyknometric).", "Measured on TaS2 (phase not stated): formation enthalpy -354 kJ/mol, or -1.223 eV/atom (298.15 K).", "Measured on TaS2 (phase not stated): formation enthalpy -354 kJ/mol (298.15 K).", "Measured on TaS2 (hexagonal): formation enthalpy -354 kJ/mol (298 K).", "Measured on TaS2 (Fmm2): volume 35.06 Å³/atom (diffraction)."], "notes_on_the_results": {"notes": ["A learned potential took the relaxation's first steps, and DFT finished it. Its relaxation looked for no distortion of lower symmetry, except any that an order of spins or orbitals brings. A separate calculation of its harmonic phonons, in the same method, gave an imaginary mode. That may mean that the crystal would distort at 0 K, but in a metal or a magnet it can also be only an error of that calculation. These values are for the structure as given.", "Through its 6 S, each Ta shares edges with 6 Ta.", "The strongest bonds, judged by their lengths, form layers, and the shortest contact between those is S–S at 3.50 Å.", "Another structure of this formula, one from the Materials Project in space group R3m, lies 3 meV per atom below the crystal, which counts as a tie, and its volume is about 2% larger.", "The magnetic order is undecided, since the states that were compared may fill their orbitals differently."]}, "run_times": {"relaxation_and_ground_state": ["r²SCAN+rVV10 single point, 13 runs: from 6 s (12 atoms, 242 k-points, light settings) to 2.9 min (24 atoms, 64 k-points, spin-polarised, light settings) on 4 vCPUs, summing to 8.0 min.", "r²SCAN+rVV10 single point, 3 runs (spin-polarised, light settings): from 21 s (24 atoms, 144 k-points) to 7.0 min (48 atoms, 72 k-points) on 16 vCPUs, summing to 8.5 min.", "r²SCAN+rVV10 single point, 2 runs (spin-polarised, light settings): 4 s (24 atoms, 108 k-points) and 5 s (48 atoms, 72 k-points) on one H100 GPU.", "r²SCAN+rVV10 relaxation, 2 runs (12 atoms, spin-polarised): 26 s (242 k-points, 8 steps) and 55 s (675 k-points, 4 steps) on 4 vCPUs.", "r²SCAN+rVV10 relaxation (48 atoms, 54 k-points, spin-polarised, 8 steps): 9 s on one H100 GPU.", "r²SCAN+rVV10 relaxation, 5 runs (spin-polarised): from 30 s (12 atoms, 1,024 k-points, 4 steps) to 2.8 min (48 atoms, 256 k-points, 2 steps) on 16 vCPUs, summing to 6.6 min.", "r²SCAN+rVV10 single point with band energies (48 atoms, 256 k-points, bands at 62 k-points, spin-polarised): 3.1 min on 16 vCPUs (AMD EPYC).", "r²SCAN+rVV10 single point with density of states (48 atoms, 24 k-points, 192-point k-mesh for the density of states, spin-polarised): 5 s on one H100 GPU.", "r²SCAN+rVV10+SOC single point with density of states (48 atoms, 24 k-points, 192-point k-mesh for the density of states): 30 min on 16 vCPUs (AMD EPYC).", "Together these used 13 vCPU-hours and 23 s of an H100."]}}